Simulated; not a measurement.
{"formula": "Hf2TiS6", "space_group": "C2/m", "property": "electric field gradients and quadrupole couplings", "method": {"name": "r²SCAN+rVV10", "program": "dft", "known_error": "In our tests on 74 crystals, 83 quadrupole couplings of various elements lay typically 10% from the measured ones, and within 25% four times in five, though small ones can be far off."}, "notes": ["The gradients are for atoms at rest. Vzz is the tensor's principal value of largest size. A coupling is the size of eQVzz/h, for the isotope's tabulated quadrupole moment Q (Stone, IAEA, INDC(NDS)-0833, 2021). A site's number counts its element's sites in the structure's order.", "Spin–orbit coupling is left out, which can move the gradients at and beside Hf. In our tests it moved some heavy elements' by next to nothing, and Bi's in Bi₂Se₃ by over half."], "caution": "Some of these results are doubtful; see the notes after them.", "values": {"sites": {"Hf": {"Vzz_1e21_V_per_m2": -3.24, "asymmetry": 0.38, "isotope": "177Hf", "quadrupole_coupling_size_MHz": 264, "highest_NQR_line_MHz": 55.8}, "Ti": {"Vzz_1e21_V_per_m2": -1.54, "asymmetry": 0.02, "Vzz_axis": "at 27° to its shortest bond (to S)", "isotope": "49Ti", "quadrupole_coupling_size_MHz": 9.18, "highest_NQR_line_MHz": 1.97}, "S1": {"Vzz_1e21_V_per_m2": 1.65, "asymmetry": 0.11, "isotope": "33S", "quadrupole_coupling_size_MHz": 2.76, "highest_NQR_line_MHz": 1.38}, "S2": {"Vzz_1e21_V_per_m2": 0.64, "asymmetry": 0.03, "isotope": "33S", "quadrupole_coupling_size_MHz": 1.07, "highest_NQR_line_MHz": 0.537}, "S3": {"Vzz_1e21_V_per_m2": -2.21, "asymmetry": 0.84, "isotope": "33S", "quadrupole_coupling_size_MHz": 3.71, "highest_NQR_line_MHz": 2.06}}}, "structure": {"cell": {"a": 13.21, "b": 3.564, "c": 8.495, "beta": 105.65}, "sites": [["Hf", "4i", 0.3342, 0, 0.6719], ["Ti", "2a", 0, 0, 0], ["S", "4i", 0.0262, 0, 0.2949], ["S", "4i", 0.306, 0, 0.3623], ["S", "4i", 0.3689, 0, 0.9778]], "relaxed_in": "r²SCAN+rVV10", "starting_structure": "a calculated one from the Alexandria database"}, "ground_state": {"method": "r²SCAN+rVV10", "program": "dft", "energy_above_hull_meV_per_atom": 14, "magnetic_order": "none"}, "notes_on_the_results": {"notes": ["Where the asymmetry is near 1, Vzz's sign and axis say little.", "The remaining notes are on the crystal's structure and ground state.", "At its size, the gap in r²SCAN+rVV10 is typically 20 to 40% too narrow, by our tests, and can be under half the real one."]}, "run_times": {"this_property": ["r²SCAN+rVV10 single point with electric field gradients (9 atoms, 225 k-points): 23 s on 4 vCPUs (AMD EPYC)."]}}